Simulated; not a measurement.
{"formula": "AgHg2AlSe4", "space_group": "I-42m", "property": "piezoelectric response", "method": {"name": "r²SCAN+rVV10, from the Berry phases and stresses of strained cells, the Born charges and the vibrations at Γ, at 0 K, with the response to a field in r²SCAN", "program": "dft", "known_error": "In our tests of r²SCAN on three crystals like wurtzite, d₃₃ was 2 to 20% from the measured one, and a soft crystal's coefficients, or those whose electrons' and atoms' parts largely cancel, can be much further off."}, "notes": ["The coefficients are the independent ones of one domain, in Voigt's notation, with x along a and y in the plane of a and b. e is for a held strain, and d for a free crystal.", "The remaining notes are on the crystal's structure and ground state.", "The ground state's two gaps alone don't show whether spin–orbit coupling has inverted the bands.", "r²SCAN+rVV10 puts Cu's and Ag's filled d levels too high, so such a compound's gap is typically 0.6 to 1.1 eV too narrow, and can close."], "caution": "Some of these results are doubtful; see the notes after them.", "structure": {"cell": {"a": 6.065, "c": 11.549}, "sites": [["Ag", "2a", 0, 0, 0], ["Hg", "4d", 0, 0.5, 0.25], ["Al", "2b", 0, 0, 0.5], ["Se", "8i", 0.233, 0.233, 0.3857]], "relaxed_in": "r²SCAN+rVV10", "starting_structure": "a calculated one from the Alexandria database"}, "values": {"largest_longitudinal_e_C_per_m2": 0.59, "largest_longitudinal_d_pC_per_N": 14.7, "largest_shear_d_pC_per_N": 32.2, "size_of_hydrostatic_d_pC_per_N": 0.0, "largest_longitudinal_g_mV_m_per_N": 76.8, "largest_thickness_coupling_k2_percent": 2.3, "largest_shear_thickness_coupling_k2_percent": 8.9, "largest_clamped_film_e31f_C_per_m2": 0.7, "largest_harvesting_figure_GPa": 2.8, "e_C_per_m2": {"e14": -0.64, "e36": -0.26}, "d_pC_per_N": {"d14": -32.2, "d36": -12.3}, "elastic_constants_GPa": {"C11": 71.2, "C12": 52.5, "C13": 51.6, "C33": 64.0, "C44": 19.9, "C66": 21.6}}, "ground_state": {"method": "r²SCAN+rVV10", "program": "dft", "energy_above_hull_meV_per_atom": 17, "magnetic_order": "none"}, "notes_on_the_results": {"notes": ["The longitudinal e is largest in size along (x, y, z) = (0.58, 0.58, 0.58), at −0.59 C/m². Of that, +0.89 comes from the electrons with the atoms held, and −1.48 from the atoms' shifts.", "A plate's most nearly longitudinal thickness vibration has a coupling k² of up to 2.3%, with the plate's normal along (x, y, z) = (0.55, 0.55, 0.63). Along it, the stiffness against stretching is 84 GPa. A shear thickness vibration's k² is up to 8.9%, with the normal along the lattice's [110]. Its motion is along (x, y, z) = (0.00, 0.00, 1.00), with an e of 0.64 C/m² in size and a stiffness at zero field of 19.9 GPa.", "In a film that its substrate holds in the plane, the transverse coefficient e₃₁,f, which is the charge on its faces for a stretch in the plane, is up to 0.70 C/m² in size, with the film's normal along (x, y, z) = (0.55, 0.55, 0.63). With that normal, e₃₁,f is +0.70 C/m² for a stretch along (x, y, z) = (−0.44, −0.44, 0.78), against +0.51 for one across that. Of the +0.70, −0.87 comes from the electrons with the atoms held, and +1.57 from the atoms' shifts. The harvesting figure e₃₁,f²/ε is up to 2.8 GPa, with the normal along (x, y, z) = (0.54, 0.54, 0.65).", "In size, the largest longitudinal d is 14.7 pC/N, along (x, y, z) = (0.58, 0.58, 0.58). The largest voltage coefficient g of a plate with electrodes on its faces, which is d over the free crystal's permittivity, both along its normal, is 76.8 mV m/N, along (x, y, z) = (0.54, 0.54, 0.65). The largest shear coefficient of any cut is 32.2 pC/N in size, with the field along a, and the shear in the plane normal to the field. The crystal isn't polar, so an equal pressure on all sides gives no polarisation.", "The lowest vibration at Γ, at 13 cm⁻¹, is too near zero to tell whether the crystal would distort.", "Spin–orbit coupling may invert the bands, and these values, which leave it out, could then be far off."]}, "run_times": {"this_property": ["r²SCAN+rVV10 finite-difference Γ-point phonons with their ground state, 2 runs (8 atoms): 76 s (200 k-points) and 5.0 min (800 k-points) on 16 vCPUs (AMD EPYC).", "r²SCAN DFPT permittivity and Born charges with their ground state (8 atoms, 200 k-points, further k-points of its own for the field's response): 31 s on 16 vCPUs (AMD EPYC).", "r²SCAN+rVV10 single point with Berry-phase polarisation (8 atoms, 8×8×8 k-mesh): 77 s on 4 vCPUs (AMD EPYC).", "r²SCAN+rVV10 single point with Berry-phase polarisation, 4 runs (8 atoms, 8×8×8 k-mesh): 40 s to 1.8 min each on 16 vCPUs, summing to 4.1 min.", "Together these used 3.0 vCPU-hours."]}}